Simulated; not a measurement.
{"material": "amorphous SiO₂/largely crystalline HfO₂ with an oxide layer of 75% V and 25% Lu", "family": "dipole layers between amorphous silica and largely crystalline hafnia", "design": {"dopant": "Lu", "codopant": "V", "share": 75}, "added_cations_1e14_per_cm2": {"Lu": 1.81, "V": 5.44}, "method": "Learned potentials made this structure. NEP89 quenched the two films, and PET-MAD relaxed them, and then, with every mass set to 25 u, melted the middle of the stack at 5000 K, held it at 3200 K for 4.5 ps, cooled it to 1400 K in 9 ps and then to 100 K, and relaxed it. r²SCAN at 500 eV (PAW, Γ point, dipole correction) then relaxed it for up to 12 steps, towards 0.12 eV/Å. Atoms tagged 0 stayed where the potentials put them, and those tagged 2 moved as one body. The undoped stacks' and crystalline oxides' values were calculated beforehand in the DFT code, with the same PAW files. A threshold shift is the vacuum step of a blank, which is the same stack with a layer of HfO₂, less this stack's.", "check_against_measurements": "This method missed its check: for six elements, differences between mean shifts were 0.32 V off, where 0.25 was allowed and predicting no change gives 0.44. That supports a large change's direction, and not its size. The other quantities are unchecked. No measured shift was compared for Lu. No measured shift was compared for V.", "limits": "There is no silicon channel, gate metal or fixed charge, and the layer was put at the interface by hand. The potentials have no explicit long-range electrostatics. PET-MAD's energies favour large dipoles more than r²SCAN's do, so it probably exaggerates differences between layers. The slab's free faces can set its gap. The melt's height is fixed by an assumed volume for each oxide, which the added thickness mostly repeats.", "note": "This is one small glass. Its step scatters from glass to glass by 0.6 to 1.2 V, depending on the layer, so only the mean of many is a prediction. A state's shares are as the DFT code divides it among the atoms, and another division would give other shares.", "zero_of_the_shifts": "The blank only adds HfO₂ to HfO₂, which should shift nothing, yet its vacuum step lies 0.26 ± 0.05 V from that of the stack with no layer, for an unknown cause. So the zero of these shifts is unsure by about that much, and those from the blank were mostly more negative than the measured ones. This layer's mean shift is negative from the blank and positive from the stack with no layer, so the calculation doesn't show which way it moves a threshold.", "threshold_shift_of_all_cells_V": {"mean": -0.112, "standard_error": 0.066, "cells": 127, "mean_from_the_stack_with_no_layer": 0.15}, "r2SCAN": {"vacuum_step_hafnia_less_silica_eV": -0.186, "slab_gap_eV": 1.301, "highest_filled_state_shares": {"O": 0.95, "Si": 0.0, "Hf": 0.05, "V": 0.0, "Lu": 0.0}, "lowest_empty_state_shares": {"O": 0.28, "Si": 0.02, "Hf": 0.0, "V": 0.7, "Lu": 0.0}, "threshold_shift_V": -0.84, "largest_force_left_eV_per_angstrom": 0.103, "dopants": {"Lu": {"effective_coordination_number": 5.34, "oxygen_bond_angstrom": 2.211, "share_of_its_oxygens_on_Si": 0.09, "share_of_its_oxygens_on_Hf": 0.55}, "V": {"effective_coordination_number": 3.78, "oxygen_bond_angstrom": 1.705, "share_of_its_oxygens_on_Si": 0.22, "share_of_its_oxygens_on_Hf": 0.48}}, "Si_O_Si_bridges": 44, "oxygens_on_one_Si": 8, "O_O_bonds": 0}, "structure_from_the_learned_potentials": {"cell_angstrom": [10.5, 10.5, 30.0], "elements": "O Si O Si O O O O O O Si O Si O O O O Si O Si O O O Si O O Si O O O O Si Si Si O O Si O Si O O O O O O O Si Si Si O Si O Si Si O Si O O O O Si O Si Si O O O O O O Si O O Hf O O O O O O O Hf O O Hf O O Hf Hf Hf Hf O O O O O Hf O O O O O Hf O Hf Hf Hf O Hf O Hf Hf O O O Hf O Hf Hf O O O O Hf O O O O O O Hf O O Hf O O Hf O O Hf Hf O O O O O O O O V O Lu O O O V V O V V O V O O O O O O O Lu", "tags": "10001100010110110101101110011001111100011100111000100111100001000000010011211212221112221112221121211221212112211211211221221222211222112112221111111111111111111111111111", "positions_angstrom": [[1.474, 3.697, 9.894], [8.499, 0.38, 6.549], [6.005, 5.307, 8.141], [9.253, 5.872, 7.084], [4.335, 0.686, 11.633], [6.644, 4.12, 10.352], [2.183, 1.842, 8.33], [8.112, 10.235, 7.992], [0.698, 2.908, 6.41], [6.236, 8.868, 9.198], [9.8, 2.844, 7.257], [9.538, 5.659, 10.671], [1.012, 2.19, 9.413], [5.594, 0.103, 7.523], [2.331, 3.894, 14.567], [6.789, 1.424, 12.318], [1.512, 9.627, 7.998], [6.595, 8.156, 10.589], [10.091, 1.973, 8.593], [9.363, 7.086, 9.901], [4.176, 4.032, 9.582], [7.318, 10.379, 5.537], [6.42, 0.883, 9.924], [2.89, 4.24, 10.509], [7.648, 5.562, 12.445], [7.854, 5.862, 6.252], [1.434, 7.113, 6.235], [10.482, 9.755, 12.308], [2.942, 8.231, 9.954], [1.994, 0.681, 5.969], [9.397, 4.352, 7.623], [0.225, 8.219, 11.939], [0.356, 0.81, 12.209], [8.001, 1.531, 13.371], [9.937, 4.612, 13.198], [5.931, 6.696, 10.792], [5.011, 2.874, 6.334], [5.503, 6.865, 6.034], [4.252, 7.87, 6.042], [8.181, 7.937, 10.595], [1.724, 7.8, 12.316], [0.85, 1.253, 10.722], [9.069, 6.907, 8.348], [4.816, 9.271, 5.326], [0.144, 7.996, 10.312], [2.778, 5.779, 10.99], [6.338, 5.269, 11.535], [2.5, 8.381, 8.39], [2.096, 2.129, 6.725], [8.59, 2.023, 6.527], [2.92, 7.357, 11.327], [5.71, 4.23, 5.753], [5.738, 3.947, 9.018], [9.256, 5.725, 12.29], [5.185, 4.807, 12.512], [5.95, 0.421, 11.412], [7.78, 2.889, 14.154], [1.685, 7.072, 7.854], [0.053, 6.23, 6.116], [9.991, 10.393, 6.243], [1.025, 9.971, 6.468], [3.069, 3.232, 11.82], [6.66, 10.376, 8.705], [6.28, 5.552, 6.54], [3.852, 8.416, 7.509], [5.303, 1.534, 5.452], [3.381, 3.003, 6.3], [5.571, 2.79, 7.879], [1.128, 8.597, 5.64], [9.51, 1.545, 12.721], [5.718, 0.02, 5.9], [2.946, 6.941, 5.549], [3.094, 4.105, 19.436], [2.61, 10.376, 16.396], [6.435, 9.226, 22.854], [5.518, 0.047, 16.084], [1.193, 7.095, 19.559], [6.432, 3.979, 22.856], [7.758, 2.682, 20.774], [8.185, 3.653, 24.666], [8.185, 8.904, 24.667], [4.683, 5.093, 23.149], [6.566, 6.697, 17.067], [0.813, 2.395, 20.662], [6.374, 1.15, 20.553], [9.933, 9.227, 22.851], [1.191, 1.211, 24.614], [8.183, 10.342, 23.141], [9.522, 1.632, 20.422], [2.692, 2.777, 20.821], [6.426, 4.323, 20.658], [9.937, 1.252, 22.66], [4.685, 1.211, 24.613], [2.931, 3.98, 22.856], [2.891, 1.874, 16.593], [8.148, 0.155, 20.943], [4.685, 10.341, 23.142], [4.858, 10.391, 21.004], [1.182, 3.651, 24.674], [3.641, 8.002, 20.257], [4.078, 6.502, 14.785], [6.434, 6.503, 22.664], [2.933, 7.757, 24.246], [8.188, 5.229, 21.053], [2.933, 2.504, 24.241], [9.143, 4.105, 14.97], [9.934, 2.506, 24.242], [6.007, 4.518, 18.709], [0.239, 8.84, 19.487], [1.179, 8.904, 24.668], [1.184, 5.091, 23.149], [9.958, 6.061, 20.408], [6.324, 1.801, 18.469], [2.936, 1.257, 22.654], [5.931, 8.482, 14.462], [2.965, 6.162, 20.227], [4.68, 3.651, 24.67], [8.612, 6.912, 17.145], [9.605, 10.255, 16.927], [9.937, 3.976, 22.855], [8.177, 1.214, 24.611], [1.259, 5.125, 21.079], [1.19, 6.463, 24.618], [1.182, 10.343, 23.141], [7.712, 3.829, 16.61], [2.938, 6.507, 22.662], [2.932, 9.231, 22.859], [9.933, 6.503, 22.664], [8.186, 6.463, 24.619], [1.73, 1.073, 13.103], [3.136, 9.85, 20.089], [6.432, 1.253, 22.655], [4.685, 8.9, 24.667], [6.435, 7.755, 24.246], [9.977, 0.237, 18.815], [5.082, 2.73, 20.702], [9.934, 7.759, 24.243], [4.717, 5.323, 21.091], [4.058, 6.323, 18.253], [6.432, 2.506, 24.239], [8.186, 5.093, 23.146], [4.684, 6.46, 24.624], [10.034, 8.385, 17.553], [1.287, 9.965, 20.886], [9.238, 5.784, 18.564], [9.062, 2.684, 18.642], [9.721, 7.24, 12.739], [3.218, 1.392, 19.459], [8.231, 1.187, 16.584], [3.311, 1.731, 12.621], [4.223, 2.06, 13.922], [4.278, 2.819, 18.214], [0.757, 10.485, 15.907], [2.433, 9.599, 18.16], [1.863, 4.398, 17.109], [1.73, 3.254, 16.019], [4.278, 7.976, 14.106], [6.259, 9.35, 11.679], [5.338, 5.6, 17.518], [7.776, 2.484, 17.601], [4.791, 4.315, 16.443], [6.742, 9.767, 15.363], [4.13, 7.775, 12.362], [7.787, 0.144, 14.24], [3.291, 9.136, 14.897], [9.104, 5.993, 15.553], [0.022, 2.95, 15.76], [7.888, 9.026, 16.46], [9.325, 7.942, 20.354], [4.356, 4.332, 14.326]]}, "structure_after_r2SCAN": {"cell_angstrom": [10.5, 10.5, 30.0], "elements": "O Si O Si O O O O O O Si O Si O O O O Si O Si O O O Si O O Si O O O O Si Si Si O O Si O Si O O O O O O O Si Si Si O Si O Si Si O Si O O O O Si O Si Si O O O O O O Si O O Hf O O O O O O O Hf O O Hf O O Hf Hf Hf Hf O O O O O Hf O O O O O Hf O Hf Hf Hf O Hf O Hf Hf O O O Hf O Hf Hf O O O O Hf O O O O O O Hf O O Hf O O Hf O O Hf Hf O O O O O O O O V O Lu O O O V V O V V O V O O O O O O O Lu", "tags": "10001100010110110101101110011001111100011100111000100111100001000000010011211212221112221112221121211221212112211211211221221222211222112112221111111111111111111111111111", "positions_angstrom": [[1.489, 3.693, 9.904], [8.499, 0.38, 6.549], [6.005, 5.307, 8.141], [9.253, 5.872, 7.084], [4.449, 0.714, 11.622], [6.676, 4.102, 10.328], [2.183, 1.842, 8.33], [8.112, 10.235, 7.992], [0.698, 2.908, 6.41], [6.255, 8.869, 9.216], [9.8, 2.844, 7.257], [9.588, 5.634, 10.652], [1.018, 2.19, 9.417], [5.594, 0.103, 7.523], [2.705, 3.969, 14.793], [6.926, 1.421, 12.35], [1.512, 9.627, 7.998], [6.666, 8.159, 10.602], [10.091, 1.973, 8.593], [9.413, 7.069, 9.902], [4.185, 4.035, 9.581], [7.318, 10.379, 5.537], [6.483, 0.889, 9.928], [2.909, 4.236, 10.526], [7.742, 5.502, 12.434], [7.854, 5.862, 6.252], [1.434, 7.113, 6.235], [10.546, 9.724, 12.289], [2.977, 8.22, 9.946], [1.994, 0.681, 5.969], [9.397, 4.352, 7.623], [0.306, 8.184, 11.937], [0.452, 0.772, 12.199], [8.142, 1.527, 13.411], [10.061, 4.56, 13.181], [6.037, 6.681, 10.806], [5.011, 2.874, 6.334], [5.503, 6.865, 6.034], [4.252, 7.87, 6.042], [8.254, 7.959, 10.584], [1.813, 7.811, 12.326], [0.894, 1.218, 10.699], [9.069, 6.907, 8.348], [4.816, 9.271, 5.326], [0.214, 7.951, 10.309], [2.813, 5.777, 10.989], [6.418, 5.238, 11.538], [2.5, 8.381, 8.39], [2.096, 2.129, 6.725], [8.59, 2.023, 6.527], [2.998, 7.353, 11.336], [5.71, 4.23, 5.753], [5.738, 3.947, 9.018], [9.35, 5.664, 12.287], [5.284, 4.755, 12.526], [6.067, 0.438, 11.437], [7.964, 2.872, 14.231], [1.685, 7.072, 7.854], [0.053, 6.23, 6.116], [9.991, 10.393, 6.243], [1.025, 9.971, 6.468], [3.109, 3.208, 11.818], [6.66, 10.376, 8.705], [6.28, 5.552, 6.54], [3.852, 8.416, 7.509], [5.303, 1.534, 5.452], [3.381, 3.003, 6.3], [5.571, 2.79, 7.879], [1.128, 8.597, 5.64], [9.642, 1.543, 12.739], [5.718, 0.02, 5.9], [2.946, 6.941, 5.549], [3.584, 4.051, 19.538], [3.196, 10.343, 16.493], [6.924, 9.139, 22.998], [5.914, -0.225, 16.222], [1.649, 7.041, 19.768], [6.922, 3.892, 23.0], [8.259, 2.584, 20.893], [8.675, 3.566, 24.811], [8.674, 8.817, 24.812], [5.172, 5.006, 23.293], [7.075, 6.621, 17.224], [1.27, 2.313, 20.797], [6.867, 1.044, 20.707], [10.423, 9.14, 22.995], [1.681, 1.124, 24.758], [8.673, 10.255, 23.285], [10.001, 1.521, 20.546], [3.125, 2.779, 20.97], [6.917, 4.229, 20.8], [10.426, 1.165, 22.804], [5.175, 1.124, 24.758], [3.42, 3.893, 23.0], [3.353, 1.857, 16.714], [8.646, 0.045, 21.078], [5.174, 10.254, 23.286], [5.338, 10.316, 21.138], [1.671, 3.564, 24.818], [4.131, 7.944, 20.403], [4.418, 6.46, 14.794], [6.923, 6.416, 22.809], [3.423, 7.67, 24.39], [8.682, 5.118, 21.192], [3.422, 2.417, 24.385], [9.486, 3.975, 15.036], [10.424, 2.419, 24.386], [6.494, 4.422, 18.84], [0.618, 8.734, 19.703], [1.669, 8.817, 24.812], [1.673, 5.004, 23.293], [10.442, 5.927, 20.552], [6.827, 1.665, 18.585], [3.426, 1.17, 22.798], [6.309, 8.363, 14.416], [3.471, 6.112, 20.399], [5.169, 3.564, 24.814], [9.123, 6.768, 17.277], [10.125, 10.108, 17.035], [10.426, 3.889, 22.999], [8.666, 1.127, 24.756], [1.781, 4.99, 21.213], [1.679, 6.376, 24.762], [1.672, 10.256, 23.285], [8.162, 3.669, 16.714], [3.428, 6.42, 22.806], [3.422, 9.144, 23.003], [10.423, 6.416, 22.808], [8.675, 6.376, 24.764], [1.839, 1.028, 13.069], [3.613, 9.795, 20.216], [6.921, 1.166, 22.8], [5.174, 8.814, 24.812], [6.924, 7.668, 24.39], [10.446, 0.114, 18.924], [5.587, 2.64, 20.79], [10.424, 7.672, 24.388], [5.195, 5.22, 21.23], [4.579, 6.278, 18.424], [6.921, 2.419, 24.383], [8.675, 5.006, 23.291], [5.173, 6.373, 24.768], [10.492, 8.256, 17.725], [1.747, 9.872, 21.011], [9.738, 5.645, 18.694], [9.543, 2.543, 18.736], [9.81, 7.186, 12.724], [3.672, 1.357, 19.627], [8.733, 1.021, 16.664], [3.411, 1.723, 12.619], [4.326, 2.042, 13.922], [4.774, 2.734, 18.396], [1.313, 10.378, 16.09], [3.14, 9.562, 18.228], [2.056, 4.234, 17.332], [2.088, 3.168, 16.163], [4.623, 7.914, 14.075], [6.356, 9.361, 11.694], [5.832, 5.529, 17.678], [8.264, 2.309, 17.697], [5.226, 4.296, 16.57], [7.146, 9.584, 15.403], [4.24, 7.737, 12.345], [7.962, 0.13, 14.263], [3.723, 9.094, 14.89], [9.592, 5.821, 15.682], [0.416, 2.806, 15.714], [8.421, 8.885, 16.372], [9.718, 7.786, 20.512], [4.72, 4.28, 14.473]]}, "run_times": ["melt and quench of 2 cells with the learned potential PET-MAD, 64 runs (170 atoms): 2,165 to 5,495 s each on 4 vCPUs (AMD EPYC, Intel Xeon).", "r²SCAN relaxation, 128 runs (170 atoms): 115 to 897 s each on 16 vCPUs (AMD EPYC, Intel Xeon).", "HSE06 single point, 4 runs (170 atoms): 672 to 1,406 s each on 16 vCPUs (AMD EPYC, Intel Xeon)."]}